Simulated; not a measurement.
{"series": "Permittivity and gap: perovskite SrTiO₃ with 4 Ba for Sr in 8 formula units, with its cations in a quasi-random order, as a (hkl) film at +2% biaxial strain", "what_changes": "the film's plane", "about": "These values are gathered from the members' own records, and the series may have further members that aren't given here. A pair of members is compared in the methods that have both. The methods disagree on it if two put it in opposite orders, each by more than any stated margin, and it's otherwise too close to tell if one is within that margin. Signs are counted likewise. A percentage is null where the mean size is within the margin. Agreement between methods doesn't show that they're right.", "quantities": [{"quantity": "1000 over the static permittivity normal to the film", "methods_and_checks": ["DFT in VASP at 0 K, in small ordered cells, from structures that the learned potential PET-MAD proposed. Each functional has its own relaxations. A ferroelectric cell's permittivity is that of one frozen domain. So a dopant or strain that makes it more polar can lower it here, and yet raise it at room temperature, by bringing the Curie point nearer. No such permittivity has a check against measurements. Of the checks against measurements that bear on such cells, r²SCAN+rVV10 passed 2 and missed 4, as the members' records say. It missed the check of changes with doping and alloying. A doped cell is one arrangement in one shape of cell, either of which can decide the sign of a change. Undoped SrTiO₃ is slightly ferroelectric here in r²SCAN+rVV10 and PBEsol, but not in the LDA, so a change that undoes this can raise its permittivity. The real crystal isn't polar even when cold, because of its ions' quantum motion, which is left out here."], "members": [{"member": "(001)", "note": "As the cell repeats, its added Ba atoms form an endless network of sites under 4 Å apart. By formal charges, its ions' shifts give a polarisation in µC/cm² of 26.9 in r²SCAN+rVV10, 27.9 in PBEsol and 24.8 in the LDA. Its own record lists a doubt.", "r²SCAN+rVV10": 9.3, "PBEsol": 9.0, "LDA": 10.5}, {"member": "(110)", "note": "As the cell repeats, its added Ba atoms form an endless network of sites under 4 Å apart. By formal charges, its ions' shifts give a polarisation in µC/cm² of 26.1 in r²SCAN+rVV10, 26.9 in PBEsol and 22.3 in the LDA. Its own record lists a doubt.", "r²SCAN+rVV10": 14.1, "PBEsol": 13.1, "LDA": 7.5}, {"member": "(111)", "note": "As the cell repeats, its added Ba atoms form an endless network of sites under 4 Å apart. By formal charges, its ions' shifts give a polarisation in µC/cm² of 26 in r²SCAN+rVV10, 26.9 in PBEsol and 22.2 in the LDA. Its own record lists a doubt.", "r²SCAN+rVV10": 18.5, "PBEsol": 17.3, "LDA": 12.7}], "agreement": {"margin": 0.4, "all methods": {"on_each_member's_sign": {"agree": 3, "disagree": 0}, "on_each_pair's_order": {"agree": 2, "disagree": 1}}, "PBEsol against r²SCAN+rVV10": {"on_each_member's_sign": {"agree": 3, "disagree": 0}, "on_each_pair's_order": {"agree": 3, "disagree": 0}, "mean_difference": -0.833, "mean_absolute_difference_as_percent_of_the_mean_size": 6.0, "mean_absolute_difference_in_changes_between_members_as_percent_of_their_mean_size": 9.8}, "LDA against r²SCAN+rVV10": {"on_each_member's_sign": {"agree": 3, "disagree": 0}, "on_each_pair's_order": {"agree": 2, "disagree": 1}, "mean_difference": -3.73, "mean_absolute_difference_as_percent_of_the_mean_size": 32.5, "mean_absolute_difference_in_changes_between_members_as_percent_of_their_mean_size": 84.8}}}, {"quantity": "1000 over the mean static permittivity", "methods_and_checks": ["DFT in VASP at 0 K, in small ordered cells, from structures that the learned potential PET-MAD proposed. Each functional has its own relaxations. A ferroelectric cell's permittivity is that of one frozen domain. So a dopant or strain that makes it more polar can lower it here, and yet raise it at room temperature, by bringing the Curie point nearer. No such permittivity has a check against measurements. Of the checks against measurements that bear on such cells, r²SCAN+rVV10 passed 2 and missed 4, as the members' records say. It missed the check of changes with doping and alloying. A doped cell is one arrangement in one shape of cell, either of which can decide the sign of a change. Undoped SrTiO₃ is slightly ferroelectric here in r²SCAN+rVV10 and PBEsol, but not in the LDA, so a change that undoes this can raise its permittivity. The real crystal isn't polar even when cold, because of its ions' quantum motion, which is left out here."], "members": [{"member": "(001)", "note": "As the cell repeats, its added Ba atoms form an endless network of sites under 4 Å apart. By formal charges, its ions' shifts give a polarisation in µC/cm² of 26.9 in r²SCAN+rVV10, 27.9 in PBEsol and 24.8 in the LDA. Its own record lists a doubt.", "r²SCAN+rVV10": 15.9, "PBEsol": 15.0, "LDA": 14.9}, {"member": "(110)", "note": "As the cell repeats, its added Ba atoms form an endless network of sites under 4 Å apart. By formal charges, its ions' shifts give a polarisation in µC/cm² of 26.1 in r²SCAN+rVV10, 26.9 in PBEsol and 22.3 in the LDA. Its own record lists a doubt.", "r²SCAN+rVV10": 16.5, "PBEsol": 15.0, "LDA": 8.5}, {"member": "(111)", "note": "As the cell repeats, its added Ba atoms form an endless network of sites under 4 Å apart. By formal charges, its ions' shifts give a polarisation in µC/cm² of 26 in r²SCAN+rVV10, 26.9 in PBEsol and 22.2 in the LDA. Its own record lists a doubt.", "r²SCAN+rVV10": 17.7, "PBEsol": 16.2, "LDA": 11.0}], "agreement": {"margin": 0.4, "all methods": {"on_each_member's_sign": {"agree": 3, "disagree": 0}, "on_each_pair's_order": {"agree": 1, "disagree": 2}}, "PBEsol against r²SCAN+rVV10": {"on_each_member's_sign": {"agree": 3, "disagree": 0}, "on_each_pair's_order": {"agree": 2, "disagree": 0, "too_close_to_tell": 1}, "mean_difference": -1.3, "mean_absolute_difference_as_percent_of_the_mean_size": 7.8, "mean_absolute_difference_in_changes_between_members_as_percent_of_their_mean_size": 33.3}, "LDA against r²SCAN+rVV10": {"on_each_member's_sign": {"agree": 3, "disagree": 0}, "on_each_pair's_order": {"agree": 1, "disagree": 2}, "mean_difference": -5.23, "mean_absolute_difference_as_percent_of_the_mean_size": 31.3, "mean_absolute_difference_in_changes_between_members_as_percent_of_their_mean_size": 388.9}}}, {"quantity": "the permittivity between fields of ±1 MV/cm normal to the film", "methods_and_checks": ["DFT in VASP at 0 K, in small ordered cells, from structures that the learned potential PET-MAD proposed. Each functional has its own relaxations. Of the checks against measurements that bear on such cells, r²SCAN+rVV10 passed none and missed 1, as the members' records say. A doped cell is one arrangement in one shape of cell, either of which can decide the sign of a change."], "members": [{"member": "(001)", "note": "As the cell repeats, its added Ba atoms form an endless network of sites under 4 Å apart. Its own record lists a doubt.", "r²SCAN+rVV10": 99.1, "PBEsol": 102.0, "LDA": 88.9}, {"member": "(110)", "note": "As the cell repeats, its added Ba atoms form an endless network of sites under 4 Å apart. The field switches it in the LDA. Its own record lists a doubt.", "r²SCAN+rVV10": 80.1, "PBEsol": 88.8, "LDA": 256.0}, {"member": "(111)", "note": "As the cell repeats, its added Ba atoms form an endless network of sites under 4 Å apart. Its own record lists a doubt.", "r²SCAN+rVV10": 54.4, "PBEsol": 58.0, "LDA": 84.6}], "agreement": {"margin": 2.7, "all methods": {"on_each_member's_sign": {"agree": 3, "disagree": 0}, "on_each_pair's_order": {"agree": 2, "disagree": 1}}, "PBEsol against r²SCAN+rVV10": {"on_each_member's_sign": {"agree": 3, "disagree": 0}, "on_each_pair's_order": {"agree": 3, "disagree": 0}, "mean_difference": 5.07, "mean_absolute_difference_as_percent_of_the_mean_size": 6.5, "mean_absolute_difference_in_changes_between_members_as_percent_of_their_mean_size": 13.0}, "LDA against r²SCAN+rVV10": {"on_each_member's_sign": {"agree": 3, "disagree": 0}, "on_each_pair's_order": {"agree": 2, "disagree": 1}, "mean_difference": 65.3, "mean_absolute_difference_as_percent_of_the_mean_size": 92.6, "mean_absolute_difference_in_changes_between_members_as_percent_of_their_mean_size": 416.3}}}, {"quantity": "the gap, in eV", "methods_and_checks": ["DFT in VASP at 0 K, in small ordered cells, from structures that the learned potential PET-MAD proposed. Each functional has its own relaxations, but for the hybrids and any G₀W₀, which are on the r²SCAN+rVV10 structures. Of the checks against measurements that bear on such cells, HSE06 passed 1 and missed none, as the members' records say. A doped cell is one arrangement in one shape of cell, either of which can decide the sign of a change."], "members": [{"member": "(001)", "note": "As the cell repeats, its added Ba atoms form an endless network of sites under 4 Å apart. Its own record lists a doubt.", "r²SCAN+rVV10": 2.61, "PBEsol": 2.21, "LDA": 2.11, "HSE06": 3.73, "dielectric-dependent hybrid": 3.78}, {"member": "(110)", "note": "As the cell repeats, its added Ba atoms form an endless network of sites under 4 Å apart. Its own record lists a doubt.", "r²SCAN+rVV10": 2.63, "PBEsol": 2.23, "LDA": 2.0, "HSE06": 3.75, "dielectric-dependent hybrid": 3.79}, {"member": "(111)", "note": "As the cell repeats, its added Ba atoms form an endless network of sites under 4 Å apart. Its own record lists a doubt.", "r²SCAN+rVV10": 2.68, "PBEsol": 2.28, "LDA": 2.07, "HSE06": 3.79, "dielectric-dependent hybrid": 3.84}], "agreement": {"margin": 0.02, "all methods": {"on_each_member's_sign": {"agree": 3, "disagree": 0}, "on_each_pair's_order": {"agree": 1, "disagree": 1, "too_close_to_tell": 1}}, "PBEsol against r²SCAN+rVV10": {"on_each_member's_sign": {"agree": 3, "disagree": 0}, "on_each_pair's_order": {"agree": 2, "disagree": 0, "too_close_to_tell": 1}, "mean_difference": -0.4, "mean_absolute_difference_as_percent_of_the_mean_size": 15.2, "mean_absolute_difference_in_changes_between_members_as_percent_of_their_mean_size": 0.0}, "LDA against r²SCAN+rVV10": {"on_each_member's_sign": {"agree": 3, "disagree": 0}, "on_each_pair's_order": {"agree": 1, "disagree": 1, "too_close_to_tell": 1}, "mean_difference": -0.58, "mean_absolute_difference_as_percent_of_the_mean_size": 22.0, "mean_absolute_difference_in_changes_between_members_as_percent_of_their_mean_size": 185.7}, "HSE06 against r²SCAN+rVV10": {"on_each_member's_sign": {"agree": 3, "disagree": 0}, "on_each_pair's_order": {"agree": 2, "disagree": 0, "too_close_to_tell": 1}, "mean_difference": 1.12, "mean_absolute_difference_as_percent_of_the_mean_size": 42.3, "mean_absolute_difference_in_changes_between_members_as_percent_of_their_mean_size": 14.3}, "dielectric-dependent hybrid against r²SCAN+rVV10": {"on_each_member's_sign": {"agree": 3, "disagree": 0}, "on_each_pair's_order": {"agree": 2, "disagree": 0, "too_close_to_tell": 1}, "mean_difference": 1.16, "mean_absolute_difference_as_percent_of_the_mean_size": 44.1, "mean_absolute_difference_in_changes_between_members_as_percent_of_their_mean_size": 14.3}}}]}